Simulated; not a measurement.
{"formula": "MnGeSe3", "space_group": "R-3", "property": "electric field gradients and quadrupole couplings", "method": {"name": "r²SCAN+rVV10", "program": "dft", "known_error": "In our tests on 74 crystals, none a known magnet or with a U, 83 quadrupole couplings lay typically 10% from the measured ones, but small ones can be far off, and in four salts with nearly degenerate d orbitals Fe's Mössbauer splittings were mostly 1.6 to 3 times too large."}, "notes": ["The gradients are for atoms at rest. Vzz is the tensor's principal value of largest size. A coupling is the size of eQVzz/h, for the isotope's tabulated quadrupole moment Q (Stone, IAEA, INDC(NDS)-0833, 2021).", "The gradients are those of the magnetic state, whose order, uneven filling of the orbitals or slight distortion can give a site a gradient or an asymmetry that the structure's symmetry forbids. Where it makes a site's atoms differ, the largest is given. An NQR line leaves out the hyperfine field of that order, which would split it.", "The remaining notes are on the crystal's structure and ground state.", "Without a U, r²SCAN+rVV10 can turn an insulating sulfide or selenide with moments into a metal, as r²SCAN did GaV₄S₈ in our tests, though most such metals had no gap in HSE06 either.", "r²SCAN+rVV10 can give a metal moments that are too large, or that the real one lacks, and can choose the wrong order."], "caution": "Some of these results are doubtful; see the notes after them.", "structure": {"cell": {"a": 6.38, "c": 19.375}, "sites": [["Mn", "6c", 0, 0, 0.1658], ["Ge", "6c", 0, 0, 0.439], ["Se", "18f", 0.0023, 0.3638, 0.4139]], "relaxed_in": "r²SCAN+rVV10", "starting_structure": "a calculated one from the Alexandria database"}, "values": {"sites": {"Mn": {"Vzz_1e21_V_per_m2": -1.31, "asymmetry": 0.0, "Vzz_axis": "along c", "isotope": "55Mn", "quadrupole_coupling_size_MHz": 10.5, "highest_NQR_line_MHz": 3.14}, "Ge": {"Vzz_1e21_V_per_m2": -5.79, "asymmetry": 0.0, "isotope": "73Ge", "quadrupole_coupling_size_MHz": 27.4, "highest_NQR_line_MHz": 4.57}, "Se": {"Vzz_1e21_V_per_m2": 24.2, "asymmetry": 0.23}}}, "ground_state": {"method": "r²SCAN+rVV10", "program": "dft", "energy_above_hull_meV_per_atom": 50, "magnetic_order": "ferromagnetic"}, "notes_on_the_results": {"notes": ["By Löwdin's projections, Mn's d orbitals hold 5.34 electrons, and dxy + dx²−y² − (dxz + dyz)/2 − dz² is −0.02, with z along the axis of Vzz. These counts move charge from anions to cations, so they compare only between sites with like neighbours, and to about 0.03 electron. A positive imbalance makes Vzz more positive, but uneven p orbitals, which aren't counted, often outweigh it.", "At Ge and Se, a coarser mesh of k-points may change the gradient by up to a quarter, or by 0.04 × 10²¹ V/m² where it is small.", "The remaining notes are on the crystal's structure and ground state.", "The Mn ions lie on a symmetry axis and, by a rough count from the net moment, may have their d level partly filled. Uniform strains that split it led to no clearly lower state, but no run started from a Jahn–Teller distortion that alternates from ion to ion. So r²SCAN+rVV10 could have missed a gap that needs such a distortion, or an order of the orbitals or charges."]}, "run_times": {"this_property": ["r²SCAN+rVV10 single point with electric field gradients, 2 runs (10 atoms, spin-polarised): 72 s (800 k-points) and 97 s (2,000 k-points) on 16 vCPUs (AMD EPYC).", "r²SCAN+rVV10 single point (10 atoms, 8×8×8 k-mesh, spin-polarised): 54 s on 16 vCPUs (AMD EPYC).", "Together these used 59 vCPU-minutes."]}}